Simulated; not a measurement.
{"formula": "Ba4PtSBr2", "space_group": "P2/m", "property": "relaxed structure and formation energy", "method": {"name": "r²SCAN+rVV10", "program": "our DFT code", "known_error": "On compounds with a large volume per atom in our tests, it missed measured formation enthalpies by 0.06 eV per atom and volumes by 1.7% on average. Its competing phases and elements may have used any of our builds. Put on one zero, their energies agreed within 0.13 meV per atom in nine of ten, but about one magnetic run in fifty ended in another state."}, "notes": ["A learned potential took the relaxation's first steps, and DFT finished it. No distortion of lower symmetry was looked for, except any that an order of spins or orbitals brings, so the crystal may be unstable against one.", "The values with spin–orbit coupling rest on a further run, with no atom moved and the spins started along c. All the others leave it out. In our tests on six compounds, our DFT code and VASP differed by 0.01 eV per atom on average in the coupling's effect on the formation energy.", "The hull is built from a list of measured and predicted phases of these elements, in the same method. Most of those were relaxed by a learned potential and then loosely by DFT, which in a few left the potential's cell as it was.", "In our tests the cohesive energies of 22 transition metals missed by 0.4 eV per atom on average, and a compound carries its elements' errors in proportion.", "The states at the Fermi level are averaged over about 0.1 eV.", "A label such as Ba1 counts that element's sites, in the structure's order.", "Our list of phases has no other structure of this formula, so none was compared."], "caution": "Some of these results are doubtful; see the notes after them.", "values": {"formation_energy_eV_per_atom": -1.798, "energy_above_hull_meV_per_atom": 31, "cohesive_energy_eV_per_atom": 4.43, "band_gap_eV": 0.0, "states_at_fermi_level_per_eV_per_atom": 0.38, "unenhanced_sommerfeld_coefficient_mJ_per_K2_per_mol_of_atoms": 0.89, "density_g_per_cm3": 5.48, "volume_Å3_per_atom": 35.49, "magnetic_order": "ferromagnetic", "kind_of_order_is_decided_in_this_method": false, "net_moment_μB_per_formula_unit": 1.63, "formation_energy_with_spin_orbit_eV_per_atom": -1.784, "band_gap_with_spin_orbit_eV": 0.0, "states_at_fermi_level_with_spin_orbit_per_eV_per_atom": 0.41, "dimensions_of_bonding": 3, "is_polar": false, "nearest_neighbours_Å": {"Ba–Pt": 3.07, "Ba–S": 3.14, "Ba–Br": 3.42}, "neighbours": {"Ba1": "2 S at 3.14 Å, 1 Pt at 3.19 Å and 3 Br (2 at 3.42 and 1 at 3.46 Å)", "Ba2": "2 Pt at 3.07 Å, 1 S at 3.21 Å and 3 Br (1 at 3.45 and 2 at 3.50 Å)", "Pt": "6 Ba (4 at 3.07 and 2 at 3.19 Å) [octahedron, angles 86 to 94°]", "S": "6 Ba (4 at 3.14 and 2 at 3.21 Å)", "Br1": "6 Ba (4 at 3.42 and 2 at 3.45 Å)", "Br2": "6 Ba (2 at 3.46 and 4 at 3.50 Å)"}, "lowest_mixture_of_other_formulas": [{"formula": "Ba2PtBr", "space_group": "R-3m", "share_of_atoms": 0.367, "formation_energy_eV_per_atom": -1.45, "structure_is_from": "Alexandria"}, {"formula": "Ba6S5Br", "space_group": "C2/m", "share_of_atoms": 0.3, "formation_energy_eV_per_atom": -2.381, "structure_is_from": "Alexandria"}, {"formula": "BaBr2", "space_group": "Pnma", "share_of_atoms": 0.2, "formation_energy_eV_per_atom": -2.556, "structure_is_from": "the Materials Project"}, {"formula": "Ba3Pt", "space_group": "R-3", "share_of_atoms": 0.133, "formation_energy_eV_per_atom": -0.534, "structure_is_from": "our own calculations"}], "energy_above_that_mixture_meV_per_atom": 31}, "structure": {"cell": {"a": 8.07, "b": 4.475, "c": 8.29, "beta": 108.5}, "sites": [["Ba", "2m", 0.2592, 0, 0.7793], ["Ba", "2n", 0.2276, 0.5, 0.2111], ["Pt", "1a", 0, 0, 0], ["S", "1e", 0.5, 0.5, 0], ["Br", "1f", 0, 0.5, 0.5], ["Br", "1g", 0.5, 0, 0.5]], "relaxed_in": "r²SCAN+rVV10", "before_relaxation": {"source": "a calculated one from the Alexandria database", "space_group": "P2/m", "cell": {"a": 8.133, "b": 4.55, "c": 8.446, "beta": 106.22}, "sites": [["Ba", "2m", 0.2549, 0, 0.7902], ["Ba", "2n", 0.2337, 0.5, 0.2145], ["Pt", "1a", 0, 0, 0], ["S", "1e", 0.5, 0.5, 0], ["Br", "1f", 0, 0.5, 0.5], ["Br", "1g", 0.5, 0, 0.5]]}}, "notes_on_the_results": {"notes": ["Through its 2 S and 3 Br, Ba1 shares edges with 8 Ba, and corners with 9 Ba (Ba–S/Br–Ba 83 to 180°). Through its 1 S and 3 Br, Ba2 shares edges with 5 Ba, and corners with 10 Ba (Ba–S/Br–Ba 80 to 180°). That count leaves out Pt.", "The formation energy is relative to bcc Ba, fcc Pt, orthorhombic S₈ and solid Br₂.", "The magnetic order is undecided, since the lowest states are too close to rank with confidence. DFT often gives a metal weak moments that the real one lacks, so this one's may not be real."]}, "run_times": {"relaxation_and_ground_state": ["The learned potential PET-MAD, first guess at the structure, which DFT may not use (8 atoms): 12 s on 4 vCPUs (Intel Xeon).", "Our DFT code, r²SCAN+rVV10 single point, 2 runs (8 atoms): 16 s (120 k-points, light settings) and 20 s (32 k-points, spin-polarised) on 4 vCPUs (Intel Xeon).", "Our DFT code, r²SCAN+rVV10 single point, 8 runs (spin-polarised, light settings): from 9 s (8 atoms, 120 k-points) to 64 s (16 atoms, 4×4×4 k-mesh) on 16 vCPUs (Intel Xeon), summing to 2.7 min.", "Our DFT code, r²SCAN+rVV10 relaxation, 4 runs (8 atoms): from 14 s (140 k-points, 8 steps) to 39 s (324 k-points, spin-polarised, 4 steps) on 16 vCPUs (Intel Xeon), summing to 2.1 min.", "Our DFT code, r²SCAN+rVV10 single point with band energies, 3 runs (8 atoms, 324 k-points, spin-polarised): from 20 s (bands at 31 k-points) to 45 s (bands at 251 k-points) on 16 vCPUs (Intel Xeon), summing to 88 s.", "Our DFT code, r²SCAN+rVV10 single point with density of states (8 atoms, 72 k-points, 576-point k-mesh for the density of states, spin-polarised): 17 s on 16 vCPUs (Intel Xeon).", "Our DFT code, r²SCAN+rVV10+SOC single point with density of states (8 atoms, 72 k-points, 576-point k-mesh for the density of states): 67 s on 16 vCPUs (Intel Xeon).", "Together these used 2.1 vCPU-hours."]}}